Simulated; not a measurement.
{"formula": "FeO(OH)", "space_group": "Pmn2_1", "property": "orbital make-up of the electronic states", "method": {"name": "r²SCAN+U (U = 2.5 eV on Fe), with Löwdin's projections of the states", "program": "our DFT code", "known_error": "In our tests on eleven compounds of Cr to Ni, VASP's U, which acts on other orbitals than our DFT code's, gave the d states 1 to 9 points more of the valence edge, in one made the lowest empty state another band's, and moved the d states' centre up by up to 0.4 eV and the anion's p down by up to 0.6 in the five where those were compared, while another choice of orbitals often changes a share by 10 to 60% of itself."}, "notes": ["Our DFT code projects the states on free atoms' orbitals, made orthogonal by Löwdin's method, and our own script averages over energy, so counts and shares are approximate.", "A shell's centre is the mean energy of the middle 80% of its filled states, over all its element's atoms, and its marks are the means around their 10% and 90% points. Its count includes its share of the bonds, so a formally empty shell has one too.", "What a shell has below the lowest energy that is counted, as in the 2s bands of N, O and F, is left out, so its count can be short.", "Energies are from the valence-band top, and states are counted down to −12 eV. A shell may have gaps between its marks, so its centre is a mean and needn't be a level. Weight in a distant band can pull a mark far out, and the centre too.", "The U lowers the filled states of the shell that it acts on and raises the empty ones, so these figures depend on its size.", "The shares of the highest filled and the lowest empty state are means over any states that are degenerate with them. Those within 0.3 eV can differ, since a flatter band nearby can outweigh that state.", "The rest of the states lies in shells that aren't named, such as most elements' outer s, or in no orbital, as between the atoms. Most metals' empty p shells aren't projected on, so their neighbours' counts and shares take in part of that weight.", "The remaining notes are on the crystal's structure and ground state.", "The measured crystal that matches it was made under high pressure, and may be only metastable at normal pressure.", "A real form can lie above another if it is made at high pressure or temperature. DFT can also misrank two forms, as r²SCAN puts rutile above anatase, and hcp Co above bcc.", "In our tests on oxides, the gap in r²SCAN with a U missed measured ones by 0.5 eV on average, and was about as often too wide as too narrow.", "r²SCAN+U can choose the wrong magnetic order, or give one to a crystal that really has none."], "structure": {"cell": {"a": 3.011, "b": 4.457, "c": 4.967}, "sites": [["Fe", "2a", 0, 0.2197, 0], ["O", "2a", 0, 0.0068, 0.3399], ["O", "2a", 0, 0.4955, 0.6447], ["H", "2a", 0, 0.3199, 0.5202]], "relaxed_in": "r²SCAN+U (U = 2.5 eV on Fe)", "starting_structure": "a measured one from the Crystallography Open Database"}, "values": {"filled_shells": {"Fe 3d": {"electrons_per_atom": 5.6, "centre_eV": -5.76, "lower_mark_eV": -7.3, "upper_mark_eV": -1.9}, "O 2p": {"electrons_per_atom": 5.1, "centre_eV": -3.37, "lower_mark_eV": -6.8, "upper_mark_eV": -0.9}, "H 1s": {"electrons_per_atom": 0.3, "centre_eV": -6.41, "lower_mark_eV": -7.8, "upper_mark_eV": -4.2}}, "shares_within_0.3_eV_of_the_valence_band_top_percent": {"O 2p": 77, "Fe 3d": 22, "the rest": 1}, "shares_within_0.3_eV_of_the_conduction_band_bottom_percent": {"Fe 3d": 92, "O 2p": 6, "the rest": 1}, "shares_of_the_highest_filled_state_percent": {"O 2p": 80, "Fe 3d": 19, "the rest": 1}, "shares_of_the_lowest_empty_state_percent": {"Fe 3d": 92, "O 2p": 5, "the rest": 3}}, "ground_state": {"method": "r²SCAN+U", "program": "our DFT code", "energy_above_hull_meV_per_atom": 6, "magnetic_order": "antiferromagnetic"}, "notes_on_the_results": {"notes": ["The remaining notes are on the crystal's structure and ground state.", "The crystal lies 6 meV per atom above another structure of this formula, a measured one (COD 2211652) in space group Pnma."]}, "run_times": {"this_property": ["Our DFT code, r²SCAN+U single point with density of states (8 atoms, 240 k-points, 2,574-point k-mesh for the density of states, spin-polarised): 71 s on 16 vCPUs (AMD EPYC)."]}}